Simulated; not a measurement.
{"film": "amorphous In–Ga–Zn oxide (In:Ga:Zn = 1:1:4)", "defect": "one added H", "method": "Plane-wave PAW DFT in VASP 6.6.1, with the potentials In_d, Ga_d_GW, Zn, O and H, at 450 eV, in a periodic amorphous cell of about 72 metal atoms, made self-consistent at the one k-point (¼, ¼, ¼). Each run begins with a rough one in PBEsol, which in a charged cell gives a BRMIX warning, as it starts from neutral atoms. Every run is a single point at a structure that r²SCAN relaxed in our DFT code, in a cell that a learned potential had quenched. A defect's structure is a minimum from a search about one site. It needn't be the lowest there, nor its charge the stable one. The cell has one defect for about 100 O, and a uniform background cancels any charge. Its O are matched to the perfect film's by the least movement, which also names any vacant site, and a distance from the defect is from the nearest of that site and its H. r²SCAN and LAK are meta-GGAs, and HSE06 is a screened hybrid. A shift is a core electron's binding energy, as XPS sees it, less its element's mean in the perfect cell. An initial-state shift has no hole, and is that of the depth of r²SCAN's 1s level, for the metals too. A shift with the hole comes from the cost in total energy of taking an electron from one atom's O 1s, In 3d, Ga 2p or Zn 2p shell and out of the cell, while the valence electrons relax, without spin, and the atoms and the other core electrons are held. That cost less the 1s level's depth is set against its mean over eight O, or two atoms of that metal, drawn at random from the perfect cell, and the difference is added to the initial-state shift. A defect's cell is aligned with the perfect one on the levels of the half of the atoms that lie furthest from the defect. The atoms described are any hydroxyl's O, the nearest metal to any H on metal and, where electrons are trapped, the nearby metal or pair of metals whose spheres gain most s electrons in r²SCAN. Beside an H, those must also match the metals that hold the electrons in our DFT code. If that leaves no O or no metal, the most changed one is added, which is that within 4 Å whose 1s level the defect moves most, up or down. In, Ga and Zn count as bonded to O within 2.65, 2.35 and 2.5 Å, and to H within 2.45, 2.2 and 2.25, and H to O within 1.3.", "film's_making": "The film is modelled by 6 cubic, periodic and stoichiometric cells of 156 atoms, with no surface and no hydrogen of their own. A learned potential cooled each from a melt, at 10 K/ps from 1,900 to 700 K, at no pressure. 2 more of this film's cells were dropped for beginning to crystallise. r²SCAN relaxed the cells to zero pressure, though a cube keeps a shear stress of about 1 GPa, and aged them: it put a vacancy (neutral, and +2) or a proton at each O, or a hydride beside each metal atom, relaxed, undid that and relaxed again, and kept any form that was over 0.04 eV lower with no O–O or metal–metal bond. A wider search can still find lower ones. A sputtered or ALD film isn't made so, and its structure may differ.", "known_errors": "An initial-state shift can have the wrong sign beside a defect: in our first 450 or so defects, r²SCAN's hole added 0.4 to 1.0 eV at a hydroxyl, and took 0.3 to 1.0 eV from a metal with trapped electrons, 0.2 ± 0.1 from a hydride's metal and 0.1 ± 0.2 from an O beside a vacancy. Beside a charged defect that was alone, with no free carriers, the shifts would be roughly 0.2 eV higher for each positive charge and lower for each negative one, which can be 100% of them, and that isn't added. The few drawn atoms leave the zero of the shifts with a hole unsure by about 0.04 eV, or 8% of a shift of 0.5 eV. In five defects' cells, a cutoff of 600 eV or four k-points moved r²SCAN's shifts by at most 0.01 eV, or 2% of their mean size. Between gases, such shifts were within about 5% of those of PySCF with all electrons, though each metal had only two or three gases. No larger cell was tried, and no second code has repeated a film.", "lab_check": "Against hydroxyls' measured O 1s shifts in eight crystalline hydroxides and oxyhydroxides, r²SCAN's were 14% (0.16 eV) off on average, mostly too small, which passes our bar of 25%. LAK's and HSE06's were 12% off. In amorphous InGaZnO₄, ZnGa₂O₄ and ZnAl₂O₄, seven separations of O 1s from a metal's line, less the same in that metal's own oxide, were 92% (0.23 eV) off in r²SCAN, which misses that bar, though the sources themselves scatter by 0.1 to 0.3 eV. The shifts of metal–metal bonds in GaSe and InSe had the right sign and were 33% too small, but are too few for a test. No shift at a vacancy or a hydride was checked.", "series": "XPS shifts: added H atoms in amorphous In–Ga–Zn oxide (In:Ga:Zn = 1:1:4)", "cell": {"name": "cell 6, site 118", "atoms_with_no_defect": "In12 Ga12 Zn48 O84", "side_Å": 12.51, "film's_density_g/cm³": 5.7}, "charge": "+1", "hydrogen_is": "a hydroxyl", "atoms_within_4_Å_of_the_defect_or_described_below,_by_their_numbers_in_this_cell,_xyz_in_Å": "H 156: 0.00 0.00 0.00; O 144: 0.75 -0.40 -0.51; O 118: -1.01 0.98 0.95; Zn 55: 0.22 0.20 -2.41; In 2: 0.88 -2.00 1.17; Zn 51: 2.47 0.55 0.00; In 10: 0.06 2.55 -0.06; O 84: -1.14 -2.42 0.43; Zn 53: -2.58 0.89 -0.01; O 86: -0.65 1.88 -1.92; O 110: 1.65 2.07 1.26; O 88: 2.34 -0.61 1.68; O 154: -0.55 -1.55 -2.79; Zn 62: 1.44 0.90 2.78; O 129: -3.14 -0.47 -1.23; Zn 46: -1.67 0.91 2.83; O 116: 2.77 1.93 -1.28; Ga 14: -1.94 -2.25 2.09; O 115: -0.32 -2.06 2.98; Ga 18: -2.28 -1.67 -2.37; O 104: 1.28 -3.47 -0.40; Zn 58: 0.76 -2.84 -2.28; O 145: -2.80 -0.73 2.59", "about_this_form": ["A wider search in r²SCAN has since found a lower form at this site and charge.", "The film doesn't go back once this defect is undone, so its changes include a lasting rearrangement."], "atoms": [{"line": "O 1s of atom 144", "is": "a hydroxyl's O", "neighbours_(and_how_many_O_each_metal_has)": "Zn at 2.03 Å (5 O), Zn at 2.06 Å (4 O), In at 2.33 Å (6 O); H at 0.997 Å", "from_the_defect_Å": 1.0, "in_the_perfect_film": "Zn at 1.97 Å (4 O), Zn at 1.98 Å (5 O), In at 2.10 Å (6 O), In at 2.27 Å (5 O)", "moved_from_there_Å": 0.53, "initial-state_shift_in_r²SCAN_eV": 0.12, "of_which_the_change_from_the_perfect_film_eV": 0.78, "shift_with_the_hole_eV": {"r²SCAN": 0.63, "LAK": 0.75, "HSE06": 0.61}}, {"line": "Zn 2p of atom 53", "is": "the most changed metal within 4 Å", "neighbours": "O at 1.84, 1.91 and 1.92 Å; nearest metal Zn at 2.98 Å", "from_the_defect_Å": 2.73, "in_the_perfect_film": "O at 1.97, 1.98, 2.07, 2.15 and 2.48 Å; nearest metal Zn at 2.89 Å", "moved_from_there_Å": 0.86, "initial-state_shift_in_r²SCAN_eV": 0.52, "of_which_the_change_from_the_perfect_film_eV": 0.34, "shift_with_the_hole_eV": {"r²SCAN": 0.37, "LAK": 0.37, "HSE06": 0.38}}], "other_atoms_within_4_Å": {"columns": "the atom (and its neighbours), its distance from the defect in Å, its initial-state shift in r²SCAN, and the change in that from the perfect film, in eV", "rows": ["O 118 (InZn2, was In2Zn2) 1.70 -0.34 0.00", "Zn 55 (4 O) 2.43 -0.17 -0.04", "In 2 (6 O) 2.48 0.06 0.25", "Zn 51 (5 O) 2.53 -0.40 0.18", "In 10 (5 O) 2.55 -0.16 0.15", "O 84 (InGaZn) 2.71 -0.32 -0.20", "O 86 (InZn2, was In2Zn2) 2.76 -0.10 0.08", "O 110 (In2Zn2) 2.93 -0.24 -0.02", "O 88 (InZn4, was InZn3) 2.95 -0.12 0.20", "O 154 (GaZn2) 3.24 0.12 0.00", "Zn 62 (4 O) 3.25 0.30 -0.04", "O 129 (In2GaZn) 3.40 0.21 0.20", "Zn 46 (4 O) 3.41 -0.31 -0.27", "O 116 (GaZn2) 3.61 -0.60 0.07", "Ga 14 (4 O) 3.63 -0.19 -0.14", "O 115 (InGaZn) 3.64 -0.32 0.04", "Ga 18 (4 O) 3.69 0.12 -0.06", "O 104 (InGaZn2) 3.72 0.60 0.17", "Zn 58 (4 O, was 5 O) 3.72 0.31 0.20", "O 145 (GaZn2, was GaZn3) 3.89 -0.15 -0.08"]}, "initial-state_shifts_in_r²SCAN_of_the_cell's_83_O_other_than_a_hydroxyl's": {"mean_change_from_the_perfect_film_of_the_11_within_4_Å_eV": 0.04, "greatest_eV": {"here": 0.7, "at_the_same_sites_in_the_perfect_film": 0.64}, "number_over_+0.8_eV": {"here": 0, "at_the_same_sites_in_the_perfect_film": 0}}, "rough_addition_to_the_shifts_beside_the_defect_if_it_were_alone,_with_no_background_or_free_carriers,_as_a_point_charge_in_the_film's_calculated_static_permittivity_eV": 0.22, "mean_seconds_for_one_hole_on_16_vCPUs,_with_the_last_two_starting_from_r²SCAN's_orbitals": {"the start in PBEsol": 279, "r²SCAN": 386, "LAK": 454, "HSE06": 2704}, "run_times": ["r²SCAN ground state, with core levels and field gradients, in VASP, 2 runs (156 to 157 atoms): 728 to 788 s each on 16 vCPUs (Intel Xeon).", "single points with a core hole in r²SCAN, then LAK, then HSE06, in VASP, 2 runs (157 atoms): 2,959 to 4,689 s each on 16 vCPUs (AMD EPYC, Intel Xeon).", "LAK ground state, with core levels and field gradients, in VASP (157 atoms): 784 s on 16 vCPUs (AMD EPYC).", "HSE06 ground state, with core levels and field gradients, in VASP (157 atoms): 2,348 s on 16 vCPUs (AMD EPYC)."]}